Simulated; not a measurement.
{"formula": "Ba2HfTiO6", "space_group": "Fm-3m", "property": "band gap under pressure", "method": {"name": "r²SCAN, from cells of slightly less and more volume with the shape and atoms relaxed, at 0 K", "program": "dft", "known_error": "In our tests of r²SCAN on nine mostly stiff crystals without moments, the gap's dE/d ln V was on average 1.0 eV from the measured one and its dE/dP 7 meV per GPa, though a soft crystal's error per GPa can be many times that."}, "notes": ["The slopes leave out spin–orbit coupling, which can change them.", "The remaining notes are on the crystal's structure and ground state.", "The gap in r²SCAN is typically 20 to 30% too narrow, by our tests."], "structure": {"cell": {"a": 8.164}, "sites": [["Ba", "8c", 0.25, 0.25, 0.25], ["Hf", "4a", 0, 0, 0], ["Ti", "4b", 0.5, 0.5, 0.5], ["O", "24e", 0.2563, 0, 0]], "relaxed_in": "r²SCAN", "starting_structure": "a calculated one from the Alexandria database"}, "values": {"gap_slope_with_pressure_meV_per_GPa": 18.6, "gap_slope_with_log_volume_eV": -3.27, "least_direct_gap_slope_with_log_volume_eV": -3.27, "hydrostatic_bulk_modulus_GPa": 176}, "ground_state": {"method": "r²SCAN", "program": "dft", "energy_above_hull_meV_per_atom": 5, "band_gap_eV": 2.9, "band_gap_with_spin_orbit_eV": 2.87, "magnetic_order": "none"}, "notes_on_the_results": {"notes": ["With 2% less and more volume (steps of 0.02 in ln V), and the shape and atoms relaxed, the pressure changes by +3.68 and −3.37 GPa, which is a bulk modulus of 176 GPa.", "The r²SCAN gap changes by +65 meV when squeezed and by −66 meV when stretched, so dE/d ln V is −3.27 eV and dE/dP is 18.6 meV per GPa.", "The gap stays direct, so the least direct gap has nearly the same slope."]}, "run_times": {"this_property": ["r²SCAN relaxation in a fixed cell, 3 runs (10 atoms, 7×7×7 k-mesh): from 10 s (1 step) to 14 s (3 steps) on 4 vCPUs (AMD EPYC), summing to 38 s.", "r²SCAN single point with band energies, 3 runs (10 atoms, 4×4×4 k-mesh, bands at 22 k-points): 7 s each on 4 vCPUs (AMD EPYC), summing to 21 s.", "Together these used 3.9 vCPU-minutes."]}}